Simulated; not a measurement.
{"material": "amorphous SiO₂/largely crystalline HfO₂ with an oxide layer of 75% Pa and 25% V", "family": "dipole layers between amorphous silica and largely crystalline hafnia", "design": {"dopant": "V", "codopant": "Pa", "share": 75}, "added_cations_1e14_per_cm2": {"Pa": 5.44, "V": 1.81}, "method": "Learned potentials made this structure. NEP89 quenched the two films, and PET-MAD relaxed them, and then, with every mass set to 25 u, melted the middle of the stack at 5000 K, held it at 3200 K for 4.5 ps, cooled it to 1400 K in 9 ps and then to 100 K, and relaxed it. r²SCAN at 500 eV (PAW, Γ point, dipole correction) then relaxed it for up to 12 steps, towards 0.12 eV/Å. Atoms tagged 0 stayed where the potentials put them, and those tagged 2 moved as one body. The undoped stacks' and crystalline oxides' values were calculated beforehand in the DFT code, with the same PAW files. A threshold shift is the vacuum step of a blank, which is the same stack with a layer of HfO₂, less this stack's.", "check_against_measurements": "This method missed its check: for six elements, differences between mean shifts were 0.32 V off, where 0.25 was allowed and predicting no change gives 0.44. That supports a large change's direction, and not its size. The other quantities are unchecked. No measured shift was compared for Pa. No measured shift was compared for V.", "limits": "There is no silicon channel, gate metal or fixed charge, and the layer was put at the interface by hand. The potentials have no explicit long-range electrostatics. PET-MAD's energies favour large dipoles more than r²SCAN's do, so it probably exaggerates differences between layers. The slab's free faces can set its gap. The melt's height is fixed by an assumed volume for each oxide, which the added thickness mostly repeats.", "note": "This is one small glass. Its step scatters from glass to glass by 0.6 to 1.2 V, depending on the layer, so only the mean of many is a prediction. A state's shares are as the DFT code divides it among the atoms, and another division would give other shares.", "zero_of_the_shifts": "The blank only adds HfO₂ to HfO₂, which should shift nothing, yet its vacuum step lies 0.26 ± 0.05 V from that of the stack with no layer, for an unknown cause. So the zero of these shifts is unsure by about that much, and those from the blank were mostly more negative than the measured ones.", "threshold_shift_of_all_cells_V": {"mean": -0.267, "standard_error": 0.06, "cells": 127, "mean_from_the_stack_with_no_layer": -0.001}, "r2SCAN": {"vacuum_step_hafnia_less_silica_eV": -1.251, "slab_gap_eV": 2.729, "highest_filled_state_shares": {"O": 0.79, "Si": 0.01, "Hf": 0.01, "Pa": 0.19, "V": 0.0}, "lowest_empty_state_shares": {"O": 0.13, "Si": 0.0, "Hf": 0.0, "Pa": 0.68, "V": 0.18}, "threshold_shift_V": -0.655, "largest_force_left_eV_per_angstrom": 0.114, "dopants": {"Pa": {"effective_coordination_number": 5.17, "oxygen_bond_angstrom": 2.148, "share_of_its_oxygens_on_Si": 0.27, "share_of_its_oxygens_on_Hf": 0.47}, "V": {"effective_coordination_number": 3.85, "oxygen_bond_angstrom": 1.725, "share_of_its_oxygens_on_Si": 0.0, "share_of_its_oxygens_on_Hf": 0.25}}, "Si_O_Si_bridges": 43, "oxygens_on_one_Si": 10, "O_O_bonds": 0}, "structure_from_the_learned_potentials": {"cell_angstrom": [10.5, 10.5, 30.0], "elements": "O O O O O Si O Si O O O O Si O Si O Si O Si O O O O Si O Si Si Si O Si O O O Si O Si Si O Si Si O O Si O O Si O Si O O O O O O O Si Si O O O O Si O O O O O O Si O O Si O Hf O O O O Hf Hf O O Hf O O Hf O O Hf O Hf O O O O O Hf O Hf O O O O O O O Hf O O O Hf Hf Hf O O Hf O Hf Hf O O O Hf Hf Hf O O O O O O Hf Hf Hf O O Hf O O O O O O Hf O Pa O O Pa O O O O O V Pa O O Pa O O O O O O Pa Pa O O O O V", "tags": "0001011101010110011000000001011011100000001011011100110001011111101111011222212112112211212122221211222212212112211212122211112221121112111112121111111111111111111111111111", "positions_angstrom": [[1.98, 3.914, 8.018], [7.871, 2.614, 8.136], [5.545, 5.747, 6.64], [7.077, 9.199, 10.153], [4.013, 0.08, 6.06], [1.212, 1.618, 11.917], [4.827, 5.361, 13.164], [1.944, 4.656, 11.284], [9.98, 6.447, 5.258], [10.272, 1.071, 12.484], [4.756, 4.007, 8.408], [7.691, 0.45, 12.716], [0.583, 4.335, 8.748], [9.216, 9.343, 11.393], [4.05, 8.894, 11.495], [0.914, 9.46, 8.998], [7.845, 2.907, 6.521], [2.198, 5.643, 12.528], [2.042, 10.462, 9.582], [8.814, 4.104, 6.0], [8.344, 1.584, 5.686], [6.611, 7.559, 8.317], [1.002, 4.284, 5.605], [5.262, 9.753, 6.676], [1.362, 9.98, 6.484], [8.335, 0.04, 6.208], [10.143, 5.045, 6.099], [8.947, 0.445, 11.698], [5.351, 8.254, 6.053], [6.296, 5.022, 13.845], [0.29, 8.201, 18.87], [2.798, 0.661, 8.312], [8.11, 6.753, 10.821], [7.921, 8.328, 11.262], [1.46, 3.229, 11.917], [9.176, 7.733, 5.897], [5.084, 4.227, 6.838], [10.095, 8.07, 7.194], [2.203, 3.553, 6.43], [0.196, 9.522, 7.549], [6.27, 3.27, 6.27], [4.989, 9.603, 8.263], [6.816, 2.626, 15.78], [9.394, 0.018, 7.463], [8.679, 1.412, 10.411], [4.793, 4.093, 10.041], [2.123, 1.965, 6.125], [3.478, 6.315, 13.273], [4.882, 10.085, 12.238], [5.99, 5.147, 10.357], [6.756, 10.362, 6.547], [8.835, 9.25, 5.279], [3.66, 7.798, 12.619], [2.871, 9.596, 10.645], [10.26, 2.956, 8.921], [2.582, 0.539, 6.712], [6.294, 7.138, 6.77], [4.845, 8.031, 10.364], [7.734, 7.048, 6.089], [3.207, 6.462, 14.837], [8.365, 4.087, 10.324], [7.466, 5.251, 11.026], [3.518, 5.425, 19.127], [3.344, 4.645, 10.486], [1.329, 1.158, 10.381], [10.331, 5.324, 7.701], [4.942, 2.77, 11.026], [0.84, 5.075, 10.169], [8.755, 2.742, 9.489], [7.334, 4.911, 12.606], [3.7, 4.014, 6.022], [5.856, 8.629, 9.264], [1.735, 2.524, 20.972], [1.774, 7.482, 23.214], [5.271, 0.799, 24.742], [0.023, 1.112, 22.915], [5.27, 3.606, 24.679], [8.806, 2.554, 21.106], [8.774, 2.232, 23.209], [3.569, 9.242, 20.585], [2.565, 1.59, 16.762], [1.771, 0.799, 24.737], [3.505, 3.986, 20.631], [7.03, 7.929, 18.953], [5.275, 8.859, 24.688], [5.274, 7.483, 23.218], [7.129, 2.706, 19.138], [10.465, 0.342, 19.427], [3.524, 10.147, 24.313], [1.739, 7.755, 21.053], [0.025, 10.149, 24.311], [5.015, 0.903, 14.496], [3.523, 1.113, 22.921], [8.774, 6.046, 24.739], [5.269, 6.045, 24.741], [7.027, 8.891, 22.736], [8.691, 1.317, 19.477], [0.023, 6.365, 22.919], [8.659, 6.54, 19.343], [5.27, 10.326, 20.753], [1.772, 6.045, 24.735], [3.523, 6.366, 22.919], [1.77, 3.606, 24.674], [7.023, 6.367, 22.926], [1.818, 6.945, 17.273], [3.517, 3.635, 22.724], [0.021, 4.895, 24.304], [10.358, 2.839, 18.917], [0.023, 8.886, 22.733], [1.718, 5.057, 20.816], [10.489, 3.992, 20.603], [3.519, 4.896, 24.305], [5.272, 2.231, 23.212], [8.777, 5.079, 20.84], [0.658, 10.394, 17.218], [7.024, 10.149, 24.317], [5.317, 7.781, 21.058], [1.772, 2.231, 23.206], [6.986, 9.21, 20.571], [1.776, 8.857, 24.683], [8.772, 3.607, 24.678], [0.018, 3.637, 22.721], [1.807, 6.584, 19.356], [5.246, 6.527, 19.419], [0.054, 9.227, 20.648], [8.845, 7.78, 20.974], [7.021, 3.64, 22.726], [7.023, 1.116, 22.928], [8.775, 8.858, 24.691], [8.641, 6.481, 17.237], [0.273, 2.17, 15.412], [7.021, 4.896, 24.31], [6.988, 3.989, 20.673], [7.005, 7.358, 16.417], [10.478, 5.508, 18.988], [8.778, 0.8, 24.739], [3.656, 7.447, 16.43], [7.87, 9.124, 15.651], [1.613, 4.046, 16.751], [3.548, 0.112, 18.876], [1.864, 10.285, 20.794], [3.532, 8.889, 22.732], [6.812, 6.074, 14.94], [8.774, 7.485, 23.219], [2.448, 1.013, 12.761], [4.294, 2.036, 13.011], [5.316, 6.666, 17.312], [5.258, 2.552, 21.007], [1.746, 1.368, 19.016], [5.324, 8.47, 15.422], [10.486, 8.582, 15.697], [6.103, 3.49, 14.494], [7.605, 1.343, 15.12], [8.678, 10.294, 20.905], [1.936, 2.726, 15.75], [6.364, 9.754, 14.005], [5.239, 5.077, 20.929], [7.149, 8.259, 12.695], [9.851, 4.536, 16.694], [3.07, 3.077, 14.44], [2.598, 9.116, 16.304], [10.14, 5.202, 15.018], [3.57, 7.925, 19.052], [7.033, 0.111, 18.986], [6.982, 5.404, 19.168], [9.465, 0.319, 15.757], [5.338, 1.43, 18.914], [5.742, 2.118, 16.882], [3.518, 2.741, 19.012], [8.851, 1.079, 17.416], [7.942, 3.615, 16.394], [1.043, 8.689, 16.959]]}, "structure_after_r2SCAN": {"cell_angstrom": [10.5, 10.5, 30.0], "elements": "O O O O O Si O Si O O O O Si O Si O Si O Si O O O O Si O Si Si Si O Si O O O Si O Si Si O Si Si O O Si O O Si O Si O O O O O O O Si Si O O O O Si O O O O O O Si O O Si O Hf O O O O Hf Hf O O Hf O O Hf O O Hf O Hf O O O O O Hf O Hf O O O O O O O Hf O O O Hf Hf Hf O O Hf O Hf Hf O O O Hf Hf Hf O O O O O O Hf Hf Hf O O Hf O O O O O O Hf O Pa O O Pa O O O O O V Pa O O Pa O O O O O O Pa Pa O O O O V", "tags": "0001011101010110011000000001011011100000001011011100110001011111101111011222212112112211212122221211222212212112211212122211112221121112111112121111111111111111111111111111", "positions_angstrom": [[1.98, 3.914, 8.018], [7.871, 2.614, 8.136], [5.545, 5.747, 6.64], [7.17, 9.322, 10.029], [4.013, 0.08, 6.06], [1.267, 1.736, 11.878], [4.896, 5.647, 13.023], [2.02, 4.811, 11.229], [9.98, 6.447, 5.258], [10.306, 1.264, 12.465], [4.756, 4.007, 8.408], [7.796, 0.6, 12.709], [0.583, 4.335, 8.748], [9.289, 9.494, 11.344], [4.108, 9.063, 11.487], [0.914, 9.46, 8.998], [7.845, 2.907, 6.521], [2.241, 5.815, 12.472], [2.024, 10.487, 9.571], [8.814, 4.104, 6.0], [8.344, 1.584, 5.686], [6.611, 7.559, 8.317], [1.002, 4.284, 5.605], [5.262, 9.753, 6.676], [1.362, 9.98, 6.484], [8.335, 0.04, 6.208], [10.143, 5.045, 6.099], [9.015, 0.584, 11.663], [5.351, 8.254, 6.053], [6.349, 5.308, 13.717], [0.339, 8.642, 18.643], [2.798, 0.661, 8.312], [8.192, 6.922, 10.726], [7.983, 8.486, 11.189], [1.648, 3.325, 11.817], [9.176, 7.733, 5.897], [5.084, 4.227, 6.838], [10.095, 8.07, 7.194], [2.203, 3.553, 6.43], [0.196, 9.522, 7.549], [6.27, 3.27, 6.27], [4.989, 9.603, 8.263], [6.935, 2.99, 15.619], [9.394, 0.018, 7.463], [8.653, 1.533, 10.411], [4.839, 4.268, 10.002], [2.123, 1.965, 6.125], [3.514, 6.515, 13.221], [4.914, 10.314, 12.181], [6.055, 5.315, 10.249], [6.756, 10.362, 6.547], [8.835, 9.25, 5.279], [3.655, 8.028, 12.633], [2.905, 9.679, 10.623], [10.26, 2.956, 8.921], [2.582, 0.539, 6.712], [6.294, 7.138, 6.77], [4.95, 8.156, 10.43], [7.734, 7.048, 6.089], [3.296, 6.639, 14.798], [8.401, 4.224, 10.246], [7.531, 5.43, 10.92], [3.59, 5.901, 18.9], [3.412, 4.885, 10.426], [1.311, 1.188, 10.37], [10.331, 5.324, 7.701], [4.98, 2.965, 11.0], [0.858, 5.124, 10.141], [8.746, 2.833, 9.469], [7.41, 5.143, 12.505], [3.7, 4.014, 6.022], [5.911, 8.68, 9.247], [1.82, 3.041, 20.726], [1.88, 8.019, 22.974], [5.377, 1.336, 24.502], [0.129, 1.65, 22.676], [5.376, 4.143, 24.44], [8.933, 3.068, 20.862], [8.88, 2.769, 22.969], [3.666, 9.72, 20.323], [2.645, 1.992, 16.579], [1.877, 1.336, 24.497], [3.587, 4.473, 20.396], [7.15, 8.391, 18.681], [5.381, 9.396, 24.448], [5.381, 8.02, 22.979], [7.233, 3.166, 18.94], [10.56, 0.787, 19.153], [3.63, 10.685, 24.074], [1.863, 8.29, 20.801], [0.131, 10.687, 24.072], [5.102, 1.168, 14.398], [3.629, 1.651, 22.682], [8.88, 6.584, 24.499], [5.375, 6.583, 24.502], [7.134, 9.428, 22.497], [8.807, 1.8, 19.229], [0.129, 6.903, 22.68], [8.789, 7.026, 19.134], [5.377, 10.822, 20.502], [1.878, 6.583, 24.495], [3.629, 6.903, 22.679], [1.876, 4.144, 24.435], [7.129, 6.904, 22.687], [1.825, 7.354, 17.062], [3.623, 4.173, 22.485], [0.127, 5.432, 24.064], [10.481, 3.288, 18.671], [0.129, 9.424, 22.494], [1.809, 5.573, 20.611], [10.592, 4.473, 20.369], [3.625, 5.433, 24.066], [5.378, 2.769, 22.973], [8.894, 5.596, 20.632], [0.742, 10.798, 16.942], [7.131, 10.686, 24.078], [5.412, 8.3, 20.804], [1.878, 2.768, 22.966], [7.109, 9.695, 20.318], [1.883, 9.394, 24.443], [8.878, 4.145, 24.438], [0.124, 4.174, 22.481], [1.878, 7.059, 19.145], [5.341, 6.984, 19.217], [0.144, 9.728, 20.408], [8.937, 8.302, 20.735], [7.127, 4.177, 22.487], [7.13, 1.654, 22.688], [8.881, 9.396, 24.451], [8.773, 6.854, 17.027], [0.374, 2.586, 15.225], [7.128, 5.434, 24.071], [7.11, 4.482, 20.443], [7.089, 7.678, 16.275], [10.578, 5.937, 18.758], [8.884, 1.337, 24.499], [3.722, 7.769, 16.305], [7.902, 9.453, 15.484], [1.736, 4.465, 16.516], [3.645, 0.591, 18.669], [1.963, 10.812, 20.524], [3.638, 9.427, 22.492], [6.854, 6.372, 14.809], [8.881, 8.023, 22.98], [2.456, 1.132, 12.778], [4.307, 2.187, 12.913], [5.4, 6.99, 17.148], [5.365, 3.053, 20.765], [1.84, 1.827, 18.802], [5.366, 8.755, 15.308], [10.518, 9.012, 15.433], [6.155, 3.776, 14.346], [7.692, 1.672, 14.973], [8.785, 10.806, 20.681], [2.027, 3.122, 15.551], [6.424, 9.98, 13.926], [5.329, 5.558, 20.698], [7.152, 8.464, 12.587], [9.987, 4.97, 16.489], [3.157, 3.397, 14.224], [2.652, 9.443, 15.995], [10.254, 5.59, 14.802], [3.661, 8.389, 18.763], [7.154, 0.594, 18.771], [7.099, 5.898, 18.971], [9.563, 0.724, 15.522], [5.44, 1.893, 18.765], [5.857, 2.524, 16.729], [3.606, 3.174, 18.817], [8.992, 1.498, 17.178], [8.09, 3.983, 16.166], [1.105, 9.093, 16.681]]}, "run_times": ["melt and quench of 2 cells with the learned potential PET-MAD, 64 runs (172 atoms): 1,989 to 6,439 s each on 4 vCPUs (AMD EPYC, Intel Xeon).", "r²SCAN relaxation, 128 runs (172 atoms): 423 to 2,079 s each on 16 vCPUs (AMD EPYC, Intel Xeon).", "HSE06 single point, 4 runs (172 atoms): 623 to 1,666 s each on 16 vCPUs (AMD EPYC, Intel Xeon)."]}